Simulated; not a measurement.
{"formula": "MgSiAsP", "space_group": "I2_12_12_1", "property": "doping limits", "method": {"name": "r²SCAN supercells of the charged native defects, at one k-point, corrected for their size, and set against HSE06's band edges", "program": "VASP 6.6.1, with our DFT code for the band edges and the permittivity, and pydefect 0.10.1 for the correction", "known_error": "Where two crystals' limits differed by 0.75 eV or more, the one with the lower value had reached the higher measured carrier density in 26 of 26 p-type pairs, mostly against three oxides, and 36 of 47 n-type ones, and in wide gaps the limits can be too hopeful by 0.7 eV or more."}, "notes": ["The limits are from vacancies of Mg, Si, As and P; interstitial Mg, Si, As and P; the antisites P on Mg, P on Si, As on Mg, As on Si, Mg on P, Mg on As, Si on Mg, Mg on Si, Si on P and Si on As. Net charges are in brackets, with any spin. With its electrons paired, each is taken at its usual charges, or, if it has none, at growing charges of both signs, up to one that is too great for it, and beyond 4 only as far as its ions' full charges lead. Unpaired electrons are tried where one of those states has a level for them. A listed state needn't be the defect's stable one anywhere in the gap, and at a high charge may include carriers that the host traps beside it. The supercell has 48 atoms, and its images lie 10.6 Å apart. There, at one mean-value k-point, away from Γ, VASP relaxed 125 defect structures with PBEsol, and then, with r²SCAN, each defect's best at each charge that it held. A relaxation stops, often at its first step in the second functional, once it is predicted to gain under 4 meV more in the first or 8 meV in the second, and that gain is counted. One that runs out of steps may have up to 50 meV left. The size correction (after Kumagai and Oba) uses a static permittivity of 10.3 to 10.7 by axis.", "A limit is the Fermi level at which the first of these native defects costs nothing, and says nothing of whether a dopant dissolves or is shallow.", "The remaining notes are on the crystal's structure and ground state.", "The gap in r²SCAN is typically 20 to 30% too narrow, by our tests."], "structure": {"cell": {"a": 5.78, "b": 5.853, "c": 10.44}, "sites": [["Mg", "4c", 0, 0.25, 0.1172], ["Si", "4c", 0, 0.25, 0.621], ["As", "4a", 0.2838, 0, 0.25], ["P", "4b", 0.25, 0.5452, 0]], "relaxed_in": "r²SCAN", "starting_structure": "a calculated one, made by putting other elements into a structure from the Materials Project or the Crystallography Open Database and relaxing it with the learned potential PET-OMat"}, "values": {"host_band_gap_eV": 1.89, "p_type_limit_above_valence_band_eV": 0.2, "n_type_limit_below_conduction_band_eV": -0.11, "growth_for_these_limits": "the best for each doping"}, "ground_state": {"method": "r²SCAN", "program": "our DFT code", "energy_above_hull_meV_per_atom": 5, "magnetic_order": "none"}, "notes_on_the_results": {"notes": ["Aligned by the mean electrostatic potential, HSE06's valence-band top lies 0.27 eV below r²SCAN's, and its conduction-band bottom 0.06 eV above r²SCAN's, whose gap is 1.56 eV with the supercell's settings. The chemical potentials are bounded by the crystal's competing phases, calculated in our DFT code with r²SCAN at 0 K. Any lower form of its own formula is ignored. These energies put the crystal 5 meV per atom above its competing phases of other formulas, which is within the functional's error, so it is taken as level with them, which narrows the chemical potentials' range or fixes them.", "p-type limit: 0.20 eV, counted from the valence-band top into the gap. With the Fermi level there, Si on Mg (2+) costs nothing. By HSE06's edges that is too near the edge to tell whether p-type doping is hindered. This is with chemical potentials, counted from the elements at 0 K, of −1.28 eV for Mg, −0.28 eV for Si, −0.06 eV for As and −0.27 eV for P, in equilibrium with solid MgSiAs₂ from the Materials Project, solid MgSiP₂ from the Materials Project, solid Mg₃As₂ from the Materials Project and solid MgAs₄ from the Materials Project.", "In that growth, with the Fermi level at the valence-band top, the formation energies, in the order in which the donors would pin it, are −0.40 eV for Si on Mg (2+), 0.20 eV for interstitial Mg (2+), 0.10 eV for P on Si (+), 0.15 eV for As on Si (+), 0.54 eV for As on Mg (3+), 0.41 eV for As on Mg (2+, spin 1/2), 1.33 eV for interstitial Si (4+), 1.01 eV for P on Mg (3+), 1.26 eV for interstitial As (3+), 0.98 eV for P on Mg (2+, spin 1/2), 1.50 eV for interstitial Si (3+, spin 1/2), 1.55 eV for interstitial P (3+), 1.65 eV for the P vacancy (3+), 1.85 eV for the As vacancy (3+), 0.70 eV for As on Mg (+), 0.71 eV for Si on Mg (+, spin 1/2), 1.42 eV for interstitial As (2+, spin 1/2), 2.95 eV for Mg on P (4+, spin 1/2), 3.82 eV for Mg on P (5+), 2.35 eV for Mg on P (3+), 2.52 eV for Mg on As (3+), 3.44 eV for Mg on As (4+, spin 1/2), 1.77 eV for interstitial P (2+, spin 1/2), 4.50 eV for Mg on As (5+), 1.91 eV for the P vacancy (2+, spin 1/2), 1.97 eV for the As vacancy (2+, spin 1/2), 2.31 eV for Mg on P (2+, spin 1/2), 2.67 eV for Mg on As (2+, spin 1/2), 1.34 eV for P on Mg (+), 1.86 eV for interstitial Mg (+, spin 1/2), 1.90 eV for interstitial As (+), 1.98 eV for interstitial P (+), 2.12 eV for the As vacancy (+), 2.14 eV for the P vacancy (+), 2.74 eV for Mg on P (+) and 3.04 eV for Mg on As (+). Where a defect costs more at a greater charge, by these energies it never takes that charge with the Fermi level in the gap. Si on Mg (2+) has 2 P at 2.38 Å and 2 As at 2.44 Å, where Mg had 2 P at 2.56 Å and 2 As at 2.60 Å.", "n-type limit: −0.11 eV, counted from the conduction-band bottom into the gap, and so inside the band. Only with the Fermi level there would Mg on Si (2−) cost nothing. By HSE06's edges that is too near the edge to tell whether n-type doping is hindered. This is with chemical potentials, counted from the elements at 0 K, of −1.35 eV for Mg, −0.16 eV for Si, −0.09 eV for As and −0.30 eV for P, in equilibrium with solid MgSiAs₂ from the Materials Project, solid MgSiP₂ from the Materials Project, solid SiAs (structure by analogy) and solid SiAs₂ from the Materials Project. The limit depends on how stable solid SiAs really is, for which only a predicted structure was used.", "In that growth, with the Fermi level at the conduction-band bottom, the formation energies, in the order in which the acceptors would pin it, are 0.21 eV for Mg on Si (2−), 0.31 eV for the Mg vacancy (2−), 2.74 eV for the Si vacancy (4−), 2.40 eV for the Si vacancy (3−, spin 1/2), 1.17 eV for Si on As (−), 1.18 eV for Si on P (−), 3.70 eV for the P vacancy (3−), 5.24 eV for the As vacancy (4−, spin 1/2), 3.94 eV for the As vacancy (3−), 1.48 eV for Mg on Si (−, spin 1/2), 2.99 eV for the As vacancy (2−, spin 1/2), 1.50 eV for the Mg vacancy (−, spin 1/2), 4.60 eV for interstitial P (3−), 5.11 eV for interstitial As (3−), 7.13 eV for Mg on As (4−, spin 1/2), 3.79 eV for interstitial P (2−, spin 1/2), 5.82 eV for Mg on P (3−), 5.88 eV for Mg on As (3−, spin 1), 1.98 eV for interstitial P (−), 2.17 eV for the P vacancy (−), 2.28 eV for interstitial As (−), 2.32 eV for the As vacancy (−), 4.86 eV for Mg on P (2−, spin 1/2), 5.50 eV for Mg on As (2−, spin 1/2), 4.46 eV for Mg on P (−) and 4.69 eV for Mg on As (−). Where a defect costs more at a greater charge, by these energies it never takes that charge with the Fermi level in the gap. Mg on Si (2−) has 2 P at 2.48 Å and 2 As at 2.54 Å, where Si had 2 P at 2.26 Å and 2 As at 2.35 Å.", "The P vacancy (2−), the P vacancy (4−) and interstitial As (2−) are left out, since each doesn't hold that charge here, and gives electrons to the conduction band or to distant atoms. Whether a defect holds a charge was tested only in PBEsol or r²SCAN, so a state that is left out might be held with the Fermi level between r²SCAN's band edge and HSE06's. The n-type limit lies beyond r²SCAN's own band edge, so such a state could pin the Fermi level sooner. A hole or an electron in a wide orbital that is made of a band's own states is taken to move with that band's edge from r²SCAN to HSE06. The formation energies above include that change, which is 0.06 eV for interstitial Mg (+, spin 1/2), 0.13 eV for the P vacancy (3−), 0.13 eV for the As vacancy (3−), 0.06 eV for the As vacancy (2−, spin 1/2), 0.19 eV for the As vacancy (4−, spin 1/2), 0.27 eV for the Mg vacancy (−, spin 1/2), 0.13 eV for Mg on P (3−), 0.06 eV for Mg on P (2−, spin 1/2), 0.06 eV for Mg on As (3−, spin 1), 0.06 eV for Mg on As (2−, spin 1/2), 0.19 eV for Mg on As (4−, spin 1/2) and 0.27 eV for Mg on Si (−, spin 1/2)."]}, "run_times": {"this_property": ["Our DFT code, r²SCAN single point (8 atoms, 72 k-points): 10 s on 4 vCPUs (AMD EPYC).", "Our DFT code, HSE06 single point with band energies (8 atoms, 4×4×4 k-mesh, bands at 3 k-points): 42 s on 16 vCPUs (AMD EPYC).", "Our DFT code, r²SCAN single point with band energies (8 atoms, 5×5×5 k-mesh, bands at 4 k-points): 11 s on 4 vCPUs (AMD EPYC).", "Our DFT code, r²SCAN DFPT Γ-point phonons, permittivity and Born charges with their ground state (8 atoms, 96 k-points, further k-points of its own for the field's response): 31 s on 16 vCPUs (AMD EPYC).", "pydefect, finite-size charge corrections, 190 runs: 1 to 3 s each on 4 vCPUs, summing to 7.0 min.", "Its runs, timed or not, include those on the perfect crystal, and any on an element, but not those behind its hull of competing phases."]}}